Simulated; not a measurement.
{"film": "Mo", "face": "Mo(111)", "precursor": "Mo(N(CH3)2)4", "co_reactants": ["H2O"], "about": "A calculated cycle of thermal atomic layer deposition (ALD), in growth on one face of the film itself, so it says nothing of nucleation on another material. Its values are calculated, and use a measurement only where they say so. The precursor and the process may never have been tried, and volatility wasn't calculated. * marks an adsorbed species, (g) a gas and (s) a solid. Formulas show which atoms are joined, and no multiple bonds.", "caveat": "In rev-vdW-DF2's tests of this slab with Cl, CO and an adatom, a finer k-mesh than the energies' moved an energy of adsorption by up to 0.03 eV (1.5%), a wider cell (where the site was the same) by 0.010 eV (0.6%), and more held layers by 0.06 eV (3.7%), where the percentages are of those energies' mean size.", "series": ["Thermal ALD on Mo(111) with H2O, in which the metal's precursor changes", "Thermal ALD on Mo(111) from Mo(N(CH3)2)4, in which the co-reactant changes", "Thermal ALD from Mo(N(CH3)2)4 and H2O, in which the film or its face changes"], "conditions": "Mo(N(CH3)2)4 at 10 Pa for 2 s, then H2O at 100 Pa for 10 s, each followed by 5 s in vacuum.", "method": {"slab": "The slab was cut from the crystal at rev-vdW-DF2's lattice (a = 3.149 Å), and is 9.7 Å thick, with its lowest 50% of atoms held. In rev-vdW-DF2 its surface energy is 8% above that of the lowest face that was tried, (110).", "dft": "Plane-wave PAW DFT in our DFT code. Each adsorbed fragment and each step was calculated alone on a slab about 11 to 14 Å wide. Learned potentials proposed poses and paths, and rev-vdW-DF2 gave the structures and the adsorbates' harmonic vibrations. r²SCAN+rVV10, optB88-vdW and RPBE are single points on those. optB88-vdW is close kin to rev-vdW-DF2, so their agreement shows little. RPBE has no dispersion, and can leave a molecule unbound on those structures, which acts as a false barrier to its landing, so its kinetics means little for bulky precursors.", "network": "The steps were listed by rule: the loss of each ligand, the scissions of small fragments, chosen transfers of H and of ligands, and the ways to volatile products. A step outside that list may be faster. A metal complex or silane that any of our cycles doses is taken only in the pose in which it lands, even where a step makes it on the face. Some have a form that is lower by 0.2 to about 2 eV, so such a step can be far too slow. A larger ligand breaks down only by the one or two routes that a rough search with the learned potential PET-MAD found easiest, and takes H in one order. That choice matters: for one Ru precursor, adding other cycles' carbon fragments cut the growth 7 to 600 times, and the precursor's own deposition thousands of times.", "rates": "Harmonic transition-state theory, on the adsorbates' own modes less a saddle's lowest, with those under 50 cm⁻¹ raised to that, and ideal gases with their full entropy. There's no tunnelling, and equivalent paths count once. Diffusion and a molecule's landing in its adsorbed state are assumed to have no barrier. An atom joins or leaves a solid, with no barrier, as a bare adatom. On a flat face a lone one usually lies well above the solid, so the last ligand may leave more easily at a real step or island. A metal atom can also do so with one of the face's O, as at a kink, and in a further run with one halogen. Either can give etching, which may or may not be real. Where DFT's layers of a compound film's own elements, or of Al or Zn, gather into islands, atoms also pass straight between those and the solids, which can speed etching as well as growth, though a step's values are a lone adatom's. Other atoms first have to leave theirs.", "simulation": "Our own mean-field rate equations, with 15 sites a nm² and nothing fitted to measurements, ran from the clean face for up to 100 cycles. Residues can go on building up for thousands, so even a growth that isn't marked as still changing may later fall, or stop. By-products never return, one with a metal, Si or B but no C or H leaves no faster than its vapour pressure in that functional allows (where it isn't also a reactant, and the calculated solids and 100 Pa of O2 can make it up; RPBE's is often many powers of ten above the others', and can give false etching), and the face keeps its structure. In a cycle, residues stay on top and block the face, and a solid that their chemical potentials favour is only noted. The precursor was also run by itself, on the steps that all its cycles on this face share, and once more with its metal's carbides, nitrides, oxides and phosphides free to grow and one atomic layer of the film within reach. Any carbon of its own can also become graphite, with no barrier, in a third such run, and in no other. In those three its own O, and its N except on a nitride, are crowded as its other fragments are. No other solid has a surface of its own, so the model can miss the growth of an oxide that ends a real window. The cycles ended sooner only where they repeated exactly, or were very slow to integrate. Any others are marked as still changing if their deposit varied by over 5% plus 0.005 atoms a nm² in the last 30, unless they swing. A swing's mean can depend on the time steps. Bare foreign adatoms that are under 1e-20 a site name no solid, unless the face also holds islands of them, or bare carbon chains.", "crowding": "A fragment's binding weakens as in DFT's layers of it, or of one with the same two or more atoms other than H, and steeply beyond the densest, which a small cell can make too sharp for a large ligand. Any other, and NH3, is raised by the layer's spreading pressure times its van der Waals footprint, and if it's volatile by at most its binding. Any attraction in DFT's layers is left out, unless single atoms gather into islands. A gas with a calculated vapour pressure counts as volatile above 1e-4 Pa, a sharp switch that can itself start or stop the growth. Only this cycle's own layers lend their curves, so another cycle on this face may crowd the same fragment differently. A molecule that may lie on top of the layer takes almost no room, so one that evaporates slowly can pile up past a layer. A metal complex's saddle is raised as its reactants are, and any other by the mean of its two sides. There are no hydrogen bonds between unlike species, so NH3 and H2O are hindered too much. In 5678 of our rev-vdW-DF2 calculations of a fragment or a saddle in a layer of another, made after this rule was chosen, the mean rise was 0.52 eV, and 0.80 eV by this rule, whose mean error was 0.50 eV (77% of the rises' mean size). 40% of those layers were of O, CO, Cl or F, and 75% on pure metals. A full layer can jam, since a step's products need their whole size in it, which can give a false lack of growth. Growth can be very sensitive to those sizes: making one residue 7% smaller cut one cycle's a hundredfold, and giving fragments that differ only in H their own sizes, in place of one, moved some onsets by over 200 K, in several functionals alike. The model also assumes that H crowds only H, that bare metal atoms crowd only each other, that a co-reactant's own O, N, halogen, Si, B, Al or Zn species crowd only each other (but for O beside a halide or oxide precursor), and that all the rest crowd each other. In DFT's layers those groups do crowd each other. The assumption stands in for a real layer's defects and for reactions on top of it, so the groups' amounts can add up to more than a real face holds. One further run has a single group. Where a layer was calculated in two cells, and its lone fragment binds more strongly in the wider one than in the narrower, that gain is left out, as is any smaller repulsion."}, "checks_against_measurements": ["This model missed our pass mark against published processes (70% of each outcome right, and temperatures within 50 K, better than guessing their median and 75% in order). So did an earlier version, whose cases guided its changes. It ran at its own doses, on flat faces, and is fitted to no case, but wasn't built blind to any. Growth counted, self-limited or not, at any temperature that the paper tried, unless one foreign solid stayed favoured. The figures are rev-vdW-DF2's. Its new cases are too few for a pass. Of 6 processes that grew the metal, it grew it in 3, but all of those are just old cases with one more dose. In 6 that grew an oxide or a nitride, it grew no metal, but nothing else either. For 7 precursors, its temperatures of decomposition were a mean 219 K from the published ones (42% of the absolute temperature; +162 K with its sign), or 120 K (23%; +40 K) if their carbon can become graphite, against 85 K for guessing their median. Many of the published ones are only upper bounds, and one is disputed. On the old cases, which are no test of the changes, it grew the metal in 19 of the 24 that did (RPBE in 4, and rev-vdW-DF2 in 2 if every adsorbate crowds every other), and wrongly in 3 of the 11 that didn't. It was off by 78 K (16%; +58 K) in 18 lowest reported temperatures of growth, against 47 K for guessing, and by 267 K (50%; +255 K) in 8 of decomposition, or 126 K (24%; +37 K) with graphite, against 86 K. Temperatures outside 50 to 650 °C count as those ends, and without graphite 9 of the 15 precursors didn't decompose below 650 °C. Most of the processes that grew the metal burn the ligands of Ru, Rh or Ir, and none confirms the model's growth from a chloride, or of a silicide or an aluminide.", "The model also missed our pass mark on published processes for Co, Cu, Ni, Pt, W and four nitrides, with no silicide or aluminide among them. They were listed beforehand, but the model was then changed after runs on closely related cycles, and a few weren't calculated. In rev-vdW-DF2 it grew the metal in 13 of 15 that did (7 if every adsorbate crowds every other, and 4 in RPBE), though two of those were only a Cu precursor's own decomposition. The count stayed at 13 until more of nitrogen's steps were added, which made it 14, but that came after these results had been seen, so the gain is no test. It grew the metal in just 2 of 12 more that had been set aside as poorer tests. It grew a conducting nitride in 2 of 10 that did, and only from 450 °C. Of 28 that gave an oxide, another nitride or nothing, it wrongly grew the conductor in 11 (4 with that crowding), and nothing in 14. With O₂ or O₃ as the only co-reactant, all 12 processes of Co, Cu, Ni and W really gave oxides, but it gave the metal in 7. It was off by a mean 122 K (23% of the absolute temperature; +89 K with its sign) in 11 lowest reported temperatures of growth, most of all on the nitrides, against 79 K for guessing their median. In 11 temperatures of decomposition, many only bounds and none on Cu or Ni, it was off by 264 K (51%; +264 K), or 135 K (26%; +84 K) with graphite, against 66 K. Those figures count as 650 °C the 2 that didn't grow below that, and the 7 that didn't decompose (1 with graphite).", "Against the tabulated enthalpies of 26 whole reactions of 12 precursors (halides, carbonyls and RuO₄), for each molecule of precursor, the mean absolute error was 1.57 eV (47% of the mean size) in rev-vdW-DF2, 1.59 (47%) in r²SCAN+rVV10, 1.94 (57%) in optB88-vdW and 1.76 (52%) in RPBE. Every one was too far uphill in every method, so the methods' spread doesn't show this error. VASP repeated three of them in all but RPBE, and was a further 0.05 to 0.36 eV uphill (2% to 13% of the error). In rev-vdW-DF2, 93 differences between them of over 0.3 eV (5.1 on average) were 15% off, and 95% had the right sign. So rev-vdW-DF2 missed our pass mark (0.5 eV and 15%). For 3 that burn two precursors' ligands, the mean absolute error was 5.53 eV (8.9% of the mean size) in rev-vdW-DF2, 4.46 (7.1%) in r²SCAN+rVV10, 5.67 (9.1%) in optB88-vdW and 4.88 (7.8%) in RPBE. So rev-vdW-DF2 missed our pass mark (the same).", "Against 15 barriers of small molecules on Ru, Rh, Ir and NiAl, derived from measurements (three are those of functionals that match molecular beams, one of them RPBE), the mean absolute error was 0.41 eV (46% of the mean size) in rev-vdW-DF2, 0.50 (55%) in r²SCAN+rVV10, 0.35 (39%) in optB88-vdW and 0.16 (18%) in RPBE. On average rev-vdW-DF2 put the 7 from the gas 0.56 eV (77%) too low, the 5 splittings on the surface 0.29 eV (31%) too low and the 3 recombinations 0.28 eV (22%) too high. In rev-vdW-DF2, 29 differences between them of over 0.2 eV (0.87 on average) were 58% off, and 86% had the right sign. So rev-vdW-DF2 missed our pass mark (0.2 eV and 25%, with differences under 50% off and 85% right in sign). RPBE met it. Trends between faces are barely tested. No measured case had a halogen, a precursor or a large ligand, or was on Mo or a silicide.", "Against 9 binding energies of H, O and small molecules on Ru, Rh and Ir, derived from measurements, the mean absolute error was 0.33 eV (29% of the mean size) in rev-vdW-DF2, 0.49 (43%) in r²SCAN+rVV10, 0.33 (29%) in optB88-vdW and 0.29 (25%) in RPBE. In rev-vdW-DF2, all of them were too strong. RPBE's error is mostly that of NH₃ and two alkanes, which it binds too weakly or not at all. In rev-vdW-DF2, 7 differences between them of over 0.2 eV (0.61 on average) were 25% off, and 100% had the right sign. So rev-vdW-DF2 missed our pass mark (0.2 eV and 25%, with differences under 50% off and 85% right in sign). Trends between faces are barely tested. No measured case had a halogen, a precursor or a large ligand, or was on Mo or a compound."], "this_network": {"fragments": 65, "steps": {"with a saddle": 111, "dropped, since a fragment of theirs falls apart by itself": 1, "left out for want of a value": 1}, "layers": 17, "left_out": ["Mo(N(CH3)2)4* + H* → Mo(N(CH3)2)3* + HN(CH3)2*"]}, "how_steps_are_given": "Each functional's list is the reaction energy and the barrier (electronic, in eV), and log10 of the rate constant per second at 200, 300 and 400 °C. All are for the bare face, and count from reactants that lie apart, so crowding changes them. A rate is the constant times each reactant's coverage, and a landing's is for one site at its dose's pressure. The bonds and the prefactor are rev-vdW-DF2's, and the prefactor goes with the electronic barrier at 300 °C. The lists of fastest steps rank only scissions, chosen transfers and desorption, and not additions or most other reverse steps, which may be faster.", "cycle": {"simulation": "rev-vdW-DF2's at 375 °C", "outcome": "self-limited growth", "its last cycle's balance for each Mo atom, to two figures, without traces but with side reactions, which an endless supply of gas can make huge": "Mo(N(CH3)2)4(g) + 15 H2O(g) → Mo(s) + 0.16 CH3NCH2(g) + 7.3 CO2(g) + 0.41 CO(g) + 26 H2(g) + 1.9 N2(g)", "route": "One closed route along that cycle's net flows, for one unit of Mo. Others run beside it, so its net reaction needn't be the balance.", "net": {"reaction": "Mo(N(CH3)2)4(g) + 16 H2O(g) → Mo(s) + 8 CO2(g) + 28 H2(g) + 2 N2(g)", "electronic energy, and free energy at 200, 300 and 400 °C with each gas at 1 bar, in eV": {"rev-vdW-DF2": [10.03, -6.6, -8.98, -11.43], "r²SCAN+rVV10": [12.34, -4.3, -6.67, -9.12], "optB88-vdW": [9.24, -7.4, -9.77, -12.22], "RPBE": [8.44, -8.19, -10.57, -13.02]}, "agreement": "The functionals agree on the sign at 300 °C, where they differ by up to 3.90 eV, or 43% of its mean size.", "by_other_methods": {"about": "Enthalpy at 298 K, partly from measurement. The gases and the solid's free atoms are in each method, in Gaussians, with rev-vdW-DF2's vibrations. The atoms condense by their elements' measured enthalpies of sublimation (CRC Handbook, 2000), and a compound forms from its elements in rev-vdW-DF2. It has no spin–orbit coupling, whose lowering of a heavy atom would put deposition further downhill. No rate or simulation uses it. Against the tabulated enthalpies of 12 reductions of gaseous halides and oxides by H₂, the mean absolute error was 0.46 eV (20% of the mean size) in ωB97M-V, 0.55 (23%) in ωB97M(2) and 0.35 (15%) in CCSD(T). So ωB97M-V missed our pass mark (0.5 eV and 15%). On the 26 reactions by which the slabs' methods were checked, the mean absolute error was 0.72 eV (21% of the mean size) in ωB97M-V, 0.85 (25%) in ωB97M(2) and 0.32 (9.4%) in CCSD(T). On the 3 that burn ligands, the mean absolute error was 1.68 eV (2.7% of the mean size) in ωB97M-V, 1.68 (2.7%) in ωB97M(2) and 0.32 (2.1%) in CCSD(T) (on the 1 that gave a value). No scored case had Rh or Ir.", "enthalpy_at_25_°C_eV": {"CCSD(T)": 6.67, "ωB97M-V": 6.95, "ωB97M(2)": 6.45}}}, "doses": [{"dose": "Mo(N(CH3)2)4", "sum": "Mo(N(CH3)2)4(g) → Mo(s) + 12 H2(g) + 2 N2(g) + 4 C2*", "steps": [{"step": "Mo(N(CH3)2)4(g) → Mo(N(CH3)2)4*", "rev-vdW-DF2": [-3.58, 0.0, 3.7, 3.6, 3.6], "r²SCAN+rVV10": [-4.0, 0.0, 3.7, 3.6, 3.6], "optB88-vdW": [-3.58, 0.0, 3.7, 3.6, 3.6], "RPBE": [-0.41, 0.0, -1.1, -1.6, -2.0]}, {"step": "Mo(N(CH3)2)4* → Mo(N(CH3)2)3* + N(CH3)2*", "rev-vdW-DF2": [-3.11, 0.01, 12.4, 12.4, 12.5], "r²SCAN+rVV10": [-3.28, 0.02, 12.3, 12.4, 12.4], "optB88-vdW": [-3.07, 0.0, 12.5, 12.6, 12.6], "RPBE": [-3.34, 0.0, 12.9, 12.9, 12.8], "bonds_at_the_saddle": "Mo–N 2.57 Å", "log10_prefactor": 12.6}, {"step": "Mo(N(CH3)2)3* → Mo(N(CH3)2)2* + N(CH3)2*", "rev-vdW-DF2": [-0.51, 0.08, 12.1, 12.3, 12.3], "r²SCAN+rVV10": [-0.63, 0.09, 12.0, 12.1, 12.3], "optB88-vdW": [-0.45, 0.07, 12.2, 12.4, 12.4], "RPBE": [-0.52, 0.0, 13.0, 13.0, 13.0], "bonds_at_the_saddle": "Mo–N 2.74 Å", "log10_prefactor": 13.0}, {"step": "Mo(N(CH3)2)2* → Mo(CH3NCH2)(N(CH3)2)* + H*", "rev-vdW-DF2": [-0.17, 0.47, 9.4, 10.0, 10.5], "r²SCAN+rVV10": [-0.28, 0.49, 9.1, 9.8, 10.3], "optB88-vdW": [-0.06, 0.55, 8.6, 9.3, 9.9], "RPBE": [0.01, 0.57, 8.3, 9.1, 9.7], "bonds_at_the_saddle": "C–H 1.57 Å", "log10_prefactor": 14.1}, {"step": "Mo(CH3NCH2)(N(CH3)2)* → Mo(N(CH3)2)* + CH3NCH2*", "rev-vdW-DF2": [-0.05, 0.63, 6.5, 7.7, 8.6], "r²SCAN+rVV10": [-0.04, 0.69, 5.9, 7.2, 8.2], "optB88-vdW": [-0.08, 0.55, 7.3, 8.4, 9.2], "RPBE": [-0.04, 0.48, 8.2, 9.1, 9.8], "bonds_at_the_saddle": "Mo–N 2.76 Å", "log10_prefactor": 13.3}, {"step": "Mo(N(CH3)2)* → Mo(CH3NCH2)* + H*", "rev-vdW-DF2": [-0.02, 0.55, 8.1, 8.9, 9.5], "r²SCAN+rVV10": [-0.1, 0.54, 8.2, 9.0, 9.6], "optB88-vdW": [0.04, 0.63, 7.2, 8.2, 8.9], "RPBE": [0.2, 0.62, 7.4, 8.3, 9.0], "bonds_at_the_saddle": "C–H 1.56 Å", "log10_prefactor": 13.8}, {"step": "Mo(CH3NCH2)* → Mo* + CH3NCH2*", "rev-vdW-DF2": [-0.06, 0.65, 6.1, 7.4, 8.3], "r²SCAN+rVV10": [-0.03, 0.71, 5.5, 6.8, 7.8], "optB88-vdW": [-0.06, 0.61, 6.5, 7.7, 8.5], "RPBE": [0.01, 0.52, 7.5, 8.5, 9.2], "bonds_at_the_saddle": "Mo–N 2.76 Å", "log10_prefactor": 13.1}, {"step": "N(CH3)2* → CH3NCH2* + H*", "times": "2", "rev-vdW-DF2": [-0.3, 0.61, 7.2, 8.2, 8.8], "r²SCAN+rVV10": [-0.33, 0.66, 6.7, 7.7, 8.5], "optB88-vdW": [-0.26, 0.68, 6.5, 7.6, 8.4], "RPBE": [-0.24, 0.64, 6.9, 7.9, 8.6], "bonds_at_the_saddle": "C–H 1.55 Å", "log10_prefactor": 13.6}, {"step": "CH3NCH2* → CH3NCH* + H*", "times": "4", "rev-vdW-DF2": [-0.12, 0.51, 9.1, 9.9, 10.4], "r²SCAN+rVV10": [-0.21, 0.52, 9.0, 9.8, 10.3], "optB88-vdW": [-0.04, 0.55, 8.7, 9.5, 10.1], "RPBE": [0.03, 0.49, 9.3, 10.1, 10.5], "bonds_at_the_saddle": "C–H 1.62 Å", "log10_prefactor": 14.3}, {"step": "CH3NCH* → CH3NC* + H*", "times": "4", "rev-vdW-DF2": [-0.39, 0.32, 10.4, 10.8, 11.1], "r²SCAN+rVV10": [-0.42, 0.34, 10.2, 10.7, 11.0], "optB88-vdW": [-0.38, 0.37, 9.9, 10.4, 10.8], "RPBE": [-0.42, 0.34, 10.2, 10.7, 11.0], "bonds_at_the_saddle": "C–H 1.44 Å", "log10_prefactor": 13.7}, {"step": "CH3NC* → CH2NC* + H*", "times": "4", "rev-vdW-DF2": [-0.07, 0.69, 6.4, 7.5, 8.2], "r²SCAN+rVV10": [-0.15, 0.68, 6.6, 7.6, 8.3], "optB88-vdW": [-0.03, 0.78, 5.5, 6.7, 7.6], "RPBE": [0.06, 0.85, 4.8, 6.1, 7.1], "bonds_at_the_saddle": "C–H 1.49 Å", "log10_prefactor": 13.6}, {"step": "CH2NC* → CHNC* + H*", "times": "4", "rev-vdW-DF2": [-0.32, 0.39, 10.1, 10.6, 10.9], "r²SCAN+rVV10": [-0.38, 0.38, 10.1, 10.6, 11.0], "optB88-vdW": [-0.3, 0.44, 9.6, 10.1, 10.6], "RPBE": [-0.4, 0.35, 10.5, 10.9, 11.2], "bonds_at_the_saddle": "C–H 1.51 Å", "log10_prefactor": 14.0}, {"step": "CHNC* → CN* + CH*", "times": "4", "rev-vdW-DF2": [-0.98, 0.66, 6.6, 7.7, 8.6], "r²SCAN+rVV10": [-1.08, 0.63, 6.9, 8.0, 8.8], "optB88-vdW": [-0.92, 0.7, 6.1, 7.3, 8.2], "RPBE": [-0.73, 0.83, 4.8, 6.2, 7.3], "bonds_at_the_saddle": "N–C 1.79 Å", "log10_prefactor": 13.5}, {"step": "CN* → C* + N*", "times": "4", "rev-vdW-DF2": [-0.18, 0.78, 5.0, 6.4, 7.4], "r²SCAN+rVV10": [-0.16, 0.86, 4.1, 5.7, 6.8], "optB88-vdW": [-0.2, 0.79, 5.0, 6.4, 7.4], "RPBE": [-0.17, 0.79, 4.9, 6.3, 7.3], "bonds_at_the_saddle": "C–N 1.98 Å", "log10_prefactor": 13.3}, {"step": "CH* → C* + H*", "times": "4", "rev-vdW-DF2": [0.03, 0.78, 6.3, 7.5, 8.4], "r²SCAN+rVV10": [-0.04, 0.78, 6.2, 7.5, 8.4], "optB88-vdW": [0.02, 0.84, 5.6, 7.0, 7.9], "RPBE": [0.0, 0.78, 6.3, 7.5, 8.4], "bonds_at_the_saddle": "C–H 1.49 Å", "log10_prefactor": 14.4}, {"step": "2 H* → H2*", "times": "12", "rev-vdW-DF2": [0.9, 1.0, 2.9, 4.7, 6.0], "r²SCAN+rVV10": [1.05, 1.12, 1.6, 3.7, 5.1], "optB88-vdW": [0.91, 1.03, 2.6, 4.5, 5.8], "RPBE": [0.9, 1.0, 2.9, 4.7, 6.0], "bonds_at_the_saddle": "H–H 1.21 Å", "log10_prefactor": 13.5}, {"step": "H2* → H2(g)", "times": "12", "rev-vdW-DF2": [0.22, 0.22, 12.4, 12.7, 12.9], "r²SCAN+rVV10": [0.3, 0.3, 11.6, 12.0, 12.3], "optB88-vdW": [0.19, 0.19, 12.8, 13.0, 13.1], "RPBE": [0.03, 0.03, 13.0, 13.1, 13.1], "log10_prefactor": 14.7}, {"step": "2 N* → N2*", "times": "2", "rev-vdW-DF2": [1.75, 1.91, -6.9, -3.4, -0.9], "r²SCAN+rVV10": [1.78, 1.98, -7.8, -4.1, -1.5], "optB88-vdW": [1.78, 1.94, -7.2, -3.7, -1.1], "RPBE": [1.71, 1.89, -6.8, -3.3, -0.8], "bonds_at_the_saddle": "N–N 1.68 Å", "log10_prefactor": 13.3}, {"step": "N2* → N2(g)", "times": "2", "rev-vdW-DF2": [1.41, 1.41, 1.6, 4.1, 5.9], "r²SCAN+rVV10": [1.54, 1.54, 0.1, 2.9, 4.9], "optB88-vdW": [1.26, 1.26, 3.2, 5.4, 7.0], "RPBE": [0.43, 0.43, 12.0, 12.7, 13.1], "log10_prefactor": 16.5}, {"step": "Mo* → Mo(s)", "reaction_energy_eV": {"rev-vdW-DF2": -0.21, "r²SCAN+rVV10": -0.24, "optB88-vdW": -0.19, "RPBE": -0.17}}, {"step": "CCO* → C2* + O*", "times": "4", "rev-vdW-DF2": [-1.1, 0.66, 6.5, 7.6, 8.5], "r²SCAN+rVV10": [-1.18, 0.64, 6.6, 7.8, 8.6], "optB88-vdW": [-1.12, 0.63, 6.7, 7.9, 8.7], "RPBE": [-0.87, 0.75, 5.5, 6.8, 7.8], "bonds_at_the_saddle": "C–O 1.70 Å", "log10_prefactor": 13.4}, {"step": "C* + O* → CO*", "times": "4", "rev-vdW-DF2": [0.9, 1.55, -2.9, -0.1, 1.9], "r²SCAN+rVV10": [0.99, 1.65, -4.0, -1.0, 1.2], "optB88-vdW": [0.9, 1.55, -3.0, -0.1, 1.9], "RPBE": [0.62, 1.44, -1.8, 0.8, 2.7], "bonds_at_the_saddle": "C–O 1.76 Å", "log10_prefactor": 13.5}, {"step": "CO* + C* → CCO*", "times": "4", "rev-vdW-DF2": [-0.58, 0.14, 10.9, 11.2, 11.4], "r²SCAN+rVV10": [-0.63, 0.12, 11.2, 11.4, 11.6], "optB88-vdW": [-0.54, 0.15, 10.9, 11.2, 11.4], "RPBE": [-0.52, 0.14, 11.0, 11.3, 11.5], "bonds_at_the_saddle": "C–C 2.15 Å", "log10_prefactor": 12.5}]}, {"dose": "H2O", "sum": "16 H2O(g) + 4 C2* → 8 CO2(g) + 16 H2(g)", "steps": [{"step": "H2O(g) → H2O*", "times": "16", "rev-vdW-DF2": [-0.77, 0.0, 5.3, 5.2, 5.2], "r²SCAN+rVV10": [-0.89, 0.0, 5.3, 5.2, 5.2], "optB88-vdW": [-0.77, 0.0, 5.3, 5.2, 5.2], "RPBE": [-0.41, 0.0, 5.3, 5.2, 5.2]}, {"step": "CCO* → CO* + C*", "times": "4", "rev-vdW-DF2": [0.58, 0.72, 5.8, 7.1, 8.0], "r²SCAN+rVV10": [0.63, 0.75, 5.5, 6.9, 7.8], "optB88-vdW": [0.54, 0.69, 6.2, 7.4, 8.3], "RPBE": [0.52, 0.65, 6.6, 7.7, 8.6], "bonds_at_the_saddle": "C–C 2.15 Å", "log10_prefactor": 13.5}, {"step": "CO2* → CO2(g)", "times": "8", "rev-vdW-DF2": [2.0, 2.0, -4.9, -1.3, 1.3], "r²SCAN+rVV10": [2.23, 2.23, -7.4, -3.3, -0.4], "optB88-vdW": [2.03, 2.03, -5.2, -1.5, 1.1], "RPBE": [1.29, 1.29, 2.6, 5.0, 6.6], "log10_prefactor": 16.4}, {"step": "C2* + O* → CCO*", "times": "4", "rev-vdW-DF2": [1.1, 1.76, -5.7, -2.5, -0.2], "r²SCAN+rVV10": [1.18, 1.82, -6.4, -3.0, -0.7], "optB88-vdW": [1.12, 1.76, -5.7, -2.5, -0.2], "RPBE": [0.87, 1.62, -4.3, -1.2, 0.9], "bonds_at_the_saddle": "C–O 1.70 Å", "log10_prefactor": 13.0}, {"step": "H2* → H2(g)", "times": "16", "values": "as above"}, {"step": "H2O* + O* → 2 OH*", "times": "16", "rev-vdW-DF2": [-0.44, 0.0, 13.0, 13.1, 13.1], "r²SCAN+rVV10": [-0.56, 0.0, 13.0, 13.1, 13.1], "optB88-vdW": [-0.51, 0.0, 13.0, 13.1, 13.1], "RPBE": [-0.54, 0.0, 13.0, 13.1, 13.1], "bonds_at_the_saddle": "O–H 1.13 Å, H–O 1.32 Å", "log10_prefactor": 13.1}, {"step": "NH* → H* + N*", "times": "32", "rev-vdW-DF2": [-0.36, 0.77, 6.6, 7.8, 8.6], "r²SCAN+rVV10": [-0.41, 0.8, 6.4, 7.6, 8.5], "optB88-vdW": [-0.37, 0.84, 6.0, 7.3, 8.2], "RPBE": [-0.4, 0.75, 6.9, 8.0, 8.8], "bonds_at_the_saddle": "N–H 1.36 Å", "log10_prefactor": 14.6}, {"step": "OH* + N* → NH* + O*", "times": "32", "rev-vdW-DF2": [-0.25, 0.33, 10.2, 10.6, 10.9], "r²SCAN+rVV10": [-0.23, 0.39, 9.6, 10.1, 10.5], "optB88-vdW": [-0.23, 0.37, 9.8, 10.2, 10.6], "RPBE": [0.0, 0.45, 8.9, 9.6, 10.0], "bonds_at_the_saddle": "N–H 1.28 Å, H–O 1.29 Å", "log10_prefactor": 13.5}, {"step": "C* + O* → CO*", "times": "4", "values": "as above"}, {"step": "CO* + O* → CO2*", "times": "8", "rev-vdW-DF2": [0.59, 1.16, 0.4, 2.6, 4.1], "r²SCAN+rVV10": [0.58, 1.12, 0.9, 2.9, 4.4], "optB88-vdW": [0.52, 1.18, 0.2, 2.4, 4.0], "RPBE": [0.25, 1.17, 0.3, 2.5, 4.0], "bonds_at_the_saddle": "O–C 1.57 Å", "log10_prefactor": 12.8}, {"step": "2 H* → H2*", "times": "16", "values": "as above"}]}]}, "competing_reactions": {"fastest_steps_of_each_reactant_and_ligand": {"Mo(N(CH3)2)4*": [{"step": "Mo(N(CH3)2)4* → Mo(N(CH3)2)3* + N(CH3)2*", "values": "as above"}, {"step": "Mo(N(CH3)2)4* → Mo(CH3NCH2)(N(CH3)2)3* + H*", "rev-vdW-DF2": [-1.06, 0.31, 11.3, 11.5, 11.7], "r²SCAN+rVV10": [-1.22, 0.33, 11.1, 11.4, 11.5], "optB88-vdW": [-0.95, 0.33, 11.2, 11.4, 11.6], "RPBE": [-0.78, 0.28, 11.7, 11.8, 11.9], "bonds_at_the_saddle": "C–H 1.52 Å", "log10_prefactor": 14.3}, {"step": "Mo(N(CH3)2)4* → Mo(N(CH3)2)4(g)", "rev-vdW-DF2": [3.58, 3.58, -16.0, -9.5, -4.9], "r²SCAN+rVV10": [4.0, 4.0, -20.5, -13.2, -8.1], "optB88-vdW": [3.58, 3.58, -16.0, -9.5, -4.9], "RPBE": [0.41, 0.41, 13.0, 13.1, 13.1], "log10_prefactor": 22.0}], "H2O*": [{"step": "H2O* + O* → 2 OH*", "values": "as above"}, {"step": "H2O* → OH* + H*", "rev-vdW-DF2": [-1.06, 0.47, 9.2, 9.8, 10.2], "r²SCAN+rVV10": [-1.2, 0.54, 8.5, 9.2, 9.7], "optB88-vdW": [-1.12, 0.47, 9.2, 9.8, 10.2], "RPBE": [-0.94, 0.56, 8.2, 8.9, 9.5], "bonds_at_the_saddle": "O–H 1.32 Å", "log10_prefactor": 13.9}, {"step": "N(CH3)2* + H2O* → HN(CH3)2* + OH*", "rev-vdW-DF2": [-0.45, 0.3, 9.4, 9.8, 10.1], "r²SCAN+rVV10": [-0.44, 0.3, 9.4, 9.8, 10.1], "optB88-vdW": [-0.52, 0.28, 9.6, 9.9, 10.2], "RPBE": [-0.68, 0.34, 8.9, 9.4, 9.8], "bonds_at_the_saddle": "O–H 1.14 Å, N–H 1.41 Å", "log10_prefactor": 12.4}, {"step": "H2O* → H2O(g)", "rev-vdW-DF2": [0.77, 0.77, 7.4, 8.6, 9.5], "r²SCAN+rVV10": [0.89, 0.89, 6.1, 7.6, 8.6], "optB88-vdW": [0.77, 0.77, 7.4, 8.7, 9.5], "RPBE": [0.41, 0.41, 11.2, 11.8, 12.2], "log10_prefactor": 15.4}], "N(CH3)2*": [{"step": "N(CH3)2* + H2O* → HN(CH3)2* + OH*", "values": "as above"}, {"step": "N(CH3)2* → CH3NCH2* + H*", "values": "as above"}]}, "the_precursor_alone": {"about": "One dose and purge of the precursor on the clean face at 400 °C, in rev-vdW-DF2's simulation.", "gases_given_off_less_taken_up_per_nm2": {"H2(g)": 17, "N2(g)": 2.8, "Mo(N(CH3)2)4(g)": -1.5, "CH3NCH2(g)": 0.35}, "left_on_each_nm2": {"C2*": 5.7, "Mo*": 0.97, "N*": 0.13, "C*": 0.051}, "one_of_its_routes": "Mo(N(CH3)2)4(g) → Mo(s) + 12 H2(g) + 2 N2(g) + 4 C2*", "steps": [{"step": "Mo(N(CH3)2)4(g) → Mo(N(CH3)2)4*", "values": "as above"}, {"step": "Mo(N(CH3)2)4* → Mo(N(CH3)2)3* + N(CH3)2*", "values": "as above"}, {"step": "Mo(N(CH3)2)3* → Mo(N(CH3)2)2* + N(CH3)2*", "values": "as above"}, {"step": "Mo(N(CH3)2)2* → Mo(CH3NCH2)(N(CH3)2)* + H*", "values": "as above"}, {"step": "Mo(CH3NCH2)(N(CH3)2)* → Mo(N(CH3)2)* + CH3NCH2*", "values": "as above"}, {"step": "Mo(N(CH3)2)* → Mo(CH3NCH2)* + H*", "values": "as above"}, {"step": "Mo(CH3NCH2)* → Mo* + CH3NCH2*", "values": "as above"}, {"step": "N(CH3)2* → CH3NCH2* + H*", "times": "2", "values": "as above"}, {"step": "CH3NCH2* → CH3NCH* + H*", "times": "4", "values": "as above"}, {"step": "CH3NCH* → CH3NC* + H*", "times": "4", "values": "as above"}, {"step": "CH3NC* → CH2NC* + H*", "times": "4", "values": "as above"}, {"step": "CH2NC* → CHNC* + H*", "times": "4", "values": "as above"}, {"step": "CHNC* → CN* + CH*", "times": "4", "values": "as above"}, {"step": "CN* → C* + N*", "times": "4", "values": "as above"}, {"step": "CH* → C* + H*", "times": "4", "values": "as above"}, {"step": "2 C* → C2*", "times": "4", "rev-vdW-DF2": [-0.78, 1.27, -0.8, 1.6, 3.3], "r²SCAN+rVV10": [-0.82, 1.28, -0.8, 1.6, 3.2], "optB88-vdW": [-0.76, 1.18, 0.2, 2.4, 4.0], "RPBE": [-0.76, 1.16, 0.5, 2.6, 4.2], "bonds_at_the_saddle": "C–C 3.21 Å", "log10_prefactor": 12.8}, {"step": "2 H* → H2*", "times": "12", "values": "as above"}, {"step": "H2* → H2(g)", "times": "12", "values": "as above"}, {"step": "2 N* → N2*", "times": "2", "values": "as above"}, {"step": "N2* → N2(g)", "times": "2", "values": "as above"}, {"step": "Mo* → Mo(s)", "values": "as above"}]}, "by_thermodynamics": {"about": "Each reactant's most favourable overall reaction by itself or with the film, whatever its rate, among the calculated solids and this network's gases, by rev-vdW-DF2's free energy at 300 °C.", "Mo(N(CH3)2)4": {"reaction": "23 Mo(s) + Mo(N(CH3)2)4(g) → 8 Mo2C(s) + 4 Mo2N(s) + 12 H2(g)", "electronic energy, and free energy at 200, 300 and 400 °C with each gas at 1 bar, in eV": {"rev-vdW-DF2": [-6.61, -15.47, -16.73, -18.03], "r²SCAN+rVV10": [-4.98, -13.84, -15.09, -16.4], "optB88-vdW": [-6.14, -14.99, -16.25, -17.55], "RPBE": [-2.38, -11.24, -12.49, -13.79]}, "agreement": "The functionals agree on the sign at 300 °C, where they differ by up to 4.24 eV, or 28% of its mean size."}, "H2O": {"reaction": "1/2 Mo(s) + H2O(g) → 1/2 MoO2(s) + H2(g)", "electronic energy, and free energy at 200, 300 and 400 °C with each gas at 1 bar, in eV": {"rev-vdW-DF2": [-0.71, -0.67, -0.63, -0.59], "r²SCAN+rVV10": [-0.76, -0.72, -0.67, -0.63], "optB88-vdW": [-0.9, -0.86, -0.81, -0.77], "RPBE": [-0.23, -0.19, -0.15, -0.11]}, "agreement": "The functionals agree on the sign at 300 °C, where they differ by up to 0.66 eV, or 117% of its mean size."}}, "decomposition_in_the_gas": {"method": "Single points in Gaussian bases in our DFT code, on PBE0-D3(BJ) structures, for the single steps that a search with the learned potential OrbMol-v2 found likeliest. Saddles have transition-state theory's rates, and bonds that break without one a ceiling, from rejoining at every collision. The rates are for 10 Pa of the vapour in 100 Pa of N2, and are forward ones alone, so less is lost where the products rejoin. Surfaces, chains and routes of several steps aren't counted, and can be far faster. Against 5 measured rates of silanes' and aluminium alkyls' eliminations at high pressure, the rates were off by a mean factor of 18.1 in ωB97M-V, 19.8 in PBE0-D3(BJ) and 86.0 in r²SCAN-D4. As free-energy barriers, in ωB97M-V, 8 differences between them of over 0.2 eV (0.68 on average) were 29% off, and 100% had the right sign. So ωB97M-V missed our pass mark (tenfold, with differences under 50% off and 85% right in sign). No transition metal's rate was checked, nor the slowing at low pressure. These rates aren't in the simulation.", "Mo(N(CH3)2)4": {"fastest_at_400_°C": "Mo(N(CH3)2)4 → Mo(N(CH3)2)3(CH3N) + CH3", "log10 of a ceiling on the calculated channels' forward rate per second at 200, 300 and 400 °C": {"ωB97M-V": [-1.0, 2.5, 5.1], "PBE0-D3(BJ)": [0.7, 4.1, 6.2], "r²SCAN-D4": [4.8, 6.6, 6.8], "ωB97M(2)": [0.7, 4.1, 6.2]}}, "H2O": {"fastest_at_400_°C": "H2O → OH + H", "log10 of a ceiling on the calculated channels' forward rate per second at 200, 300 and 400 °C": {"ωB97M-V": [-45.4, -36.0, -29.4], "PBE0-D3(BJ)": [-44.1, -35.0, -28.5], "r²SCAN-D4": [-44.1, -34.9, -28.5], "ωB97M(2)": [-45.7, -36.3, -29.6], "CCSD(T)": [-45.7, -36.3, -29.6]}}}}, "simulated_growth": {"about": "Simulated every 25 °C. Growth is the metal's atoms a nm² in the last cycle, and counts from 0.15. It's unlimited, as in chemical vapour deposition, if it's over 30 or if a dose of the precursor by itself still deposits over a quarter as much after 200 to 1,900 s of it, on the shared steps, which lack any traps or routes that this cycle's add. That deposit may then still be changing, by tenfold or more. What one reactant deposits otherwise is named at about that share, and etching is a net loss of the metal. Such rates assume an endless supply of gas. Self-limited growth needn't be saturated, since the cycle may clear the residues that stop a reactant by itself. A window is where growth is self-limited, the metal's share of the deposit is within 9 at.% of the film's, the precursor doesn't go on depositing with its residues, and no foreign solid is named. One is named only if it's favoured at the end of every dose (in unlimited growth, of the precursor's), among the elements and the incomplete set of compounds, nearly all binary, that were calculated. The face also has to hold over one atom a nm² of each of its foreign elements, even if only in whole ligands, so a solid may be favoured within a window too. Of several, the one that gains most for each of its atoms is named, though another may be more stable. All four functionals put every checked deposition from a halide, a carbonyl or RuO4 too far uphill, by about half of its enthalpy's mean size, so a lack of growth, or etching, may be false even where they agree.", "doubt": "The precursor's carbon has no sink in the model's main runs, so any that stays shuts the face, and limits the growth by assumption. A lack of deposition by the precursor alone, or a window's upper end, is therefore no sign that it's stable. In the other limit, if its carbon can also become graphite with no barrier, which may be too easy, the precursor alone first goes on depositing at 225 °C in rev-vdW-DF2. Only bare C atoms and chains become graphite, so any other fragments can jam the face, and delay that by over 100 K. Near or below the simulated amounts of N* and O*, DFT's layers rebuild the face or react, so their saturation is unsure, and a real face may go on reacting. Whether rev-vdW-DF2 has a window rests on which adsorbates are assumed to crowd each other.", "rev-vdW-DF2": {"outcomes": {"50 to 125 °C": "no growth of Mo, with solid C favoured", "150 to 200 °C": "no growth of Mo, with solid MoO2 favoured", "225 to 325 °C": "self-limited growth, with solid MoO2 favoured", "350 to 650 °C": "self-limited growth"}, "°C": [100, 150, 200, 250, 300, 350, 400], "Mo in a cycle": [0, 0.012, 0.098, 0.58, 1.5, 2.2, 2.5], "Mo from the precursor alone, with no sink for its carbon": [0, 0, 0.0052, 0.016, 0.0051, 0, 0], "Mo from the precursor alone, if its residues can form solids, and its carbon graphite, with no barrier": [0.013, 0.007, 0.056, 0.54, 3.3, 11, 14], "C left in broken ligands by its first dose": [9.5, 8.7, 7.9, 7.2, 7.8, 10, 11], "at_200_°C_where_the_cycles_give_no_growth": {"left_on_each_nm2": {"O*": 23, "N*": 10, "Mo*": 0.22}, "most_limiting_step": "2 N* → N2*, in the dose and purge of H2O. Its barrier on the bare face is 1.91 eV. Made ten times faster both ways, it raises the growth a few cycles later from 0.098 to 0.2, the most of 27 tried that pile up no residue. Over the last 20 of 200 more cycles the mean growth is 0.2 with that haste, and 0.098 without."}}, "r²SCAN+rVV10": {"outcomes": {"50 to 150 °C": "no growth of Mo, with solid C favoured", "175 to 225 °C": "no growth of Mo, with solid MoO2 favoured", "250 to 375 °C": "self-limited growth, with solid MoO2 favoured", "400 to 650 °C": "self-limited growth"}, "°C": [100, 150, 200, 250, 300, 350, 400], "Mo in a cycle": [0, 0.013, 0.036, 0.24, 1.0, 1.9, 2.2], "Mo from the precursor alone, with no sink for its carbon": [0, 0, 0, 0, 0.0067, 0, 0], "Mo from the precursor alone, if its residues can form solids, and its carbon graphite, with no barrier": [0.023, 0.0077, 0.015, 0.21, 1.6, 6.7, 12], "C left in broken ligands by its first dose": [8.6, 8.6, 8.4, 7.8, 8.0, 9.1, 11], "at_225_°C_where_the_cycles_give_no_growth": {"left_on_each_nm2": {"O*": 23, "N*": 11, "Mo*": 0.13, "H*": 0.065}, "most_limiting_step": "2 N* → N2*, in the dose and purge of H2O. Its barrier on the bare face is 1.98 eV. Made ten times faster both ways, it raises the growth a few cycles later from 0.11 to 0.24, the most of 26 tried that pile up no residue. Over the last 20 of 200 more cycles the mean growth is 0.24 with that haste, and 0.11 without."}}, "optB88-vdW": {"outcomes": {"50 to 125 °C": "no growth of Mo, with solid C favoured", "150 to 200 °C": "no growth of Mo, with solid MoO2 favoured", "225 to 350 °C": "self-limited growth, with solid MoO2 favoured", "375 to 650 °C": "self-limited growth"}, "°C": [100, 150, 200, 250, 300, 350, 400], "Mo in a cycle": [0, 0.017, 0.081, 0.52, 1.3, 2.2, 2.7], "Mo from the precursor alone, with no sink for its carbon": [0, 0, 0, 0.028, 0.012, 0, 0], "Mo from the precursor alone, if its residues can form solids, and its carbon graphite, with no barrier": [0.049, 0.044, 0.053, 0.33, 1.7, 9.3, 42], "still_changing_in_the_last_cycle": "150 °C", "C left in broken ligands by its first dose": [9.7, 9.0, 8.7, 7.3, 7.7, 9.5, 11], "at_200_°C_where_the_cycles_give_no_growth": {"left_on_each_nm2": {"O*": 23, "N*": 11, "Mo*": 0.31}, "most_limiting_step": "2 N* → N2*, in the dose and purge of H2O. Its barrier on the bare face is 1.94 eV. Made ten times faster both ways, it raises the growth a few cycles later from 0.081 to 0.2, the most of 27 tried that pile up no residue. Over the last 20 of 200 more cycles the mean growth is 0.2 with that haste, and 0.081 without."}}, "RPBE": {"outcomes": {"50 to 650 °C": "no growth of Mo, with solid Mo4O11 favoured"}, "°C": [100, 150, 200, 250, 300, 350, 400], "Mo in a cycle": [0, 0, 0, 0, 0.011, 0.042, 0.065], "Mo from the precursor alone, with no sink for its carbon": [0, 0, 0, 0, 0, 0, 0], "Mo from the precursor alone, if its residues can form solids, and its carbon graphite, with no barrier": [0, 0, 0, 0, 0, 0, 0], "still_changing_in_the_last_cycle": "150 °C", "C left in broken ligands by its first dose": [3.7, 2.8, 2.1, 1.5, 1.1, 0.78, 0.59], "at_400_°C_where_the_cycles_give_no_growth": {"left_on_each_nm2": {"O*": 18, "Mo*": 1.9, "N*": 0.67}, "most_limiting_step": "Mo(N(CH3)2)4* → Mo(N(CH3)2)3* + N(CH3)2*, in the dose and purge of Mo(N(CH3)2)4. Its barrier on the bare face is 0.00 eV. Made ten times faster both ways, it raises the growth a few cycles later from 0.065 to 0.13, the most of 31 tried that pile up no residue. Over the last 20 of 200 more cycles the mean growth is 0.13 with that haste, and 0.065 without."}}, "rev-vdW-DF2, if every adsorbate crowds every other": {"50 to 150 °C": "no growth of Mo, with solid C favoured", "175 to 200 °C": "no growth of Mo, with solid C favoured; the precursor by itself deposits more if its residues can form MoC", "225 to 650 °C": "no growth of Mo, with solid MoO2 favoured; the precursor by itself deposits more if its residues can form MoC"}}, "one_simulated_cycle": {"about": "Cycle 5 of rev-vdW-DF2's simulation at 375 °C, on each nm². Only the largest amounts are given.", "doses": [{"dose": "Mo(N(CH3)2)4", "gases_given_off_less_taken_up": {"H2(g)": 27, "CO2(g)": 6.1, "N2(g)": 4.5, "Mo(N(CH3)2)4(g)": -2.4, "CO(g)": 0.96, "CH3NCH2(g)": 0.38}, "left_after_its_purge": {"O*": 10, "C2*": 5.5, "Mo*": 0.84, "N*": 0.44}}, {"dose": "H2O", "gases_given_off_less_taken_up": {"H2O(g)": -35, "H2(g)": 35, "CO2(g)": 11, "CO(g)": 0.0077}, "left_after_its_purge": {"O*": 23, "Mo*": 0.84, "N*": 0.44}}]}, "simulated_window_up_to_400_°C": {"rev-vdW-DF2": "350 to 400 °C", "r²SCAN+rVV10": "400 °C", "optB88-vdW": "375 to 400 °C", "RPBE": "none", "agreement": "The functionals disagree on whether there is one.", "rev-vdW-DF2, if every adsorbate crowds every other": "none", "rev-vdW-DF2, if the steps whose tops weren't found have no barrier": "350 to 400 °C", "what the precursor's own deposition leaves of each window if its carbon can also become graphite with no barrier": {"rev-vdW-DF2": "none", "r²SCAN+rVV10": "none", "optB88-vdW": "none"}, "caveat": "Within rev-vdW-DF2's window, a long dose of the precursor by itself favours solid MoC. It might go on decomposing on that solid, which the model can't show, so a real window may end far lower.", "solids_within_a_cycle": "At 375 °C rev-vdW-DF2 favours solid MoC after Mo(N(CH3)2)4, by 0.28 eV an atom; and MoO2 after H2O, by 0.63 eV an atom. The model keeps such atoms on top, for another dose to remove, so a real film may be less pure, or that solid.", "self-limited growth, without the window's other conditions": {"rev-vdW-DF2": "225 to 400 °C", "r²SCAN+rVV10": "250 to 400 °C", "optB88-vdW": "225 to 400 °C", "RPBE": "none"}}}